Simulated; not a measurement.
{"formula": "TcP4", "space_group": "Pbca", "property": "orbital make-up of the electronic states", "method": {"name": "r²SCAN, with Löwdin's projections of the states", "program": "our DFT code", "known_error": "In our tests on 61 crystals, our DFT code and VASP agreed within 0.05 eV on a centre and 1 point on a share nine times in ten, but another choice of orbitals often changes a share by 10 to 60% of itself, and typically moves a centre by 0.1 eV, or by 0.3 for an early metal's d and 0.7 for a metal's p."}, "notes": ["Our DFT code projects the states on free atoms' orbitals, made orthogonal by Löwdin's method, and our own script averages over energy, so counts and shares are approximate.", "A shell's centre is the mean energy of the middle 80% of its filled states, over all its element's atoms, and its marks are the means around their 10% and 90% points. Its count includes its share of the bonds, so a formally empty shell has one too.", "Energies are from the valence-band top, and states are counted down to −12 eV, or −17 for P 3p. A shell may have gaps between its marks, so its centre is a mean and needn't be a level. Weight in a distant band can pull a mark far out, and the centre too.", "The shares of the highest filled and the lowest empty state are means over any states that are degenerate with them. Those within 0.3 eV can differ, since a flatter band nearby can outweigh that state.", "The rest of the states lies in shells that aren't named, such as most elements' outer s, or in no orbital, as between the atoms. Most metals' empty p shells aren't projected on, so their neighbours' counts and shares take in part of that weight."], "structure": {"cell": {"a": 6.265, "b": 9.252, "c": 10.861}, "sites": [["Tc", "8c", 0.1212, 0.1091, 0.0755], ["P", "8c", 0.0022, 0.2076, 0.4304], ["P", "8c", 0.0598, 0.2177, 0.7355], ["P", "8c", 0.1902, 0.5534, 0.7383], ["P", "8c", 0.2418, 0.5433, 0.4187]], "relaxed_in": "r²SCAN", "starting_structure": "a calculated one from the Materials Project"}, "values": {"filled_shells": {"Tc 4d": {"electrons_per_atom": 6.3, "centre_eV": -2.36, "lower_mark_eV": -5.8, "upper_mark_eV": -0.6}, "P 3p": {"electrons_per_atom": 3.4, "centre_eV": -4.8, "lower_mark_eV": -10.5, "upper_mark_eV": -1.8}}, "shares_within_0.3_eV_of_the_valence_band_top_percent": {"Tc 4d": 78, "P 3p": 16, "the rest": 7}, "shares_within_0.3_eV_of_the_conduction_band_bottom_percent": {"Tc 4d": 46, "P 3p": 39, "the rest": 14}, "shares_of_the_highest_filled_state_percent": {"Tc 4d": 79, "P 3p": 14, "the rest": 7}, "shares_of_the_lowest_empty_state_percent": {"Tc 4d": 52, "P 3p": 38, "the rest": 10}}, "ground_state": {"method": "r²SCAN", "program": "our DFT code", "energy_above_hull_meV_per_atom": 0, "magnetic_order": "none"}, "notes_on_the_results": {"notes": ["The remaining notes are on the crystal's structure and ground state.", "At its size, the gap in r²SCAN is typically 20 to 40% too narrow, by our tests, and can be under half the real one."]}, "run_times": {"this_property": ["Our DFT code, r²SCAN single point with density of states (40 atoms, 60 k-points, 270-point k-mesh for the density of states): 80 s on 16 vCPUs (AMD EPYC)."]}}